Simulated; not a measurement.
{"formula": "BaSb2F8", "space_group": "C2/m", "property": "surface energy and band edges", "of": {"face": "(0 0 1)", "termination": "SbF (out of SbF2), with F (out of SbF2) at 0.26 Å and F at 1.30 Å beneath it as cut"}, "method": {"name": "r²SCAN+rVV10 on a slab", "program": "dft"}, "notes": ["The cut isn't flat, but goes round some atoms.", "The cut breaks 10.1 Ba–F (2.84 to 3.01 Å) and 10.1 Sb–F (2.12 to 2.48 Å) bonds per nm², for the two new faces together.", "The slab is bare and stoichiometric. A learned potential (PET-OMat) chose its cut and starting positions, from which r²SCAN+rVV10 relaxed it.", "The values leave out spin–orbit coupling.", "The remaining notes are on the crystal's structure and ground state.", "The gap of a halide in r²SCAN+rVV10 is typically 25 to 35% too narrow, by our tests."], "caution": "Some of these results are doubtful; see the notes after them.", "values": {"surface_energy_J_per_m2": null, "ionisation_energy_eV": null, "electron_affinity_eV": null}, "structure": {"cell": {"a": 11.648, "b": 6.778, "c": 4.366, "beta": 100.46}, "sites": [["Ba", "2a", 0, 0, 0], ["Sb", "4i", 0.3399, 0, 0.518], ["F", "4i", 0.2313, 0, 1.1137], ["F", "4i", 0.4524, 0, 0.2225], ["F", "8j", 0.1234, 0.1975, 0.5347]], "relaxed_in": "r²SCAN+rVV10", "starting_structure": "a calculated one from the Alexandria database", "slab": {"atoms": 33, "thickness_A": 12.9, "surface_cell": {"a": 6.74, "b": 6.74, "gamma": 119.6}}}, "ground_state": {"method": "r²SCAN+rVV10", "program": "dft", "energy_above_hull_meV_per_atom": 43, "magnetic_order": "none"}, "notes_on_the_results": {"notes": ["More than 3.5 Å below the face, neighbouring atoms move 0.5 Å against each other as the slab relaxes, so it may no longer be a piece of this crystal. So its figures are unreliable, and none is given as a value.", "The remaining notes are on the crystal's structure and ground state.", "The crystal's relaxation moved far from the starting structure.", "The crystal's strongest bonds, judged by their lengths, formed layers before its relaxation, and now form a three-dimensional network."], "on_the_method": {"known_error": "None applies, since it gives no value."}}, "run_times": {"this_property": ["The learned potential PET-OMat, first guess at the structure, which DFT may not use (11 atoms): 6 s on 4 vCPUs (AMD EPYC).", "The learned potential PET-OMat, screening and relaxations of candidate slabs, 3 runs (at most 128 atoms): from 2.1 min (1 face) to 9.8 min (15 faces) on 16 vCPUs (AMD EPYC), summing to 15 min.", "r²SCAN+rVV10 relaxation in a fixed cell, 8 runs (cell with vacuum): from 22 s (33 atoms, 12 k-points, 6 steps) to 1.9 min (66 atoms, 6 k-points, 10 steps) on 16 vCPUs (Intel Xeon), summing to 7.7 min.", "r²SCAN+rVV10 single point, 7 runs: from 10 s (22 atoms, 36 k-points) to 53 s (66 atoms, 6 k-points, cell with vacuum) on 16 vCPUs (Intel Xeon), summing to 2.7 min.", "r²SCAN+rVV10 single point, 7 runs: from 8 s (11 atoms, 54 k-points) to 37 s (33 atoms, 4 k-points, cell with vacuum) on 4 vCPUs (Intel Xeon), summing to 2.8 min.", "r²SCAN+rVV10 single point with band energies, 2 runs (cell with vacuum): 38 s (33 atoms, 15 k-points, bands at 26 k-points) and 82 s (55 atoms, 9 k-points, bands at 20 k-points) on 16 vCPUs (Intel Xeon).", "r²SCAN+rVV10 single point with band energies, 2 runs (11 atoms, 36 k-points, bands at 1 k-point): 10 s each on 4 vCPUs (Intel Xeon).", "HSE06 single point with band energies (11 atoms, 36 k-points, bands at 4 k-points): 6 s on 16 vCPUs (AMD EPYC).", "HSE06 single point, 2 runs (cell with vacuum): 23 s (22 atoms, 6 k-points) and 39 s (33 atoms, 4 k-points) on 16 vCPUs (Intel Xeon).", "Together these used 7.9 vCPU-hours.", "These runs were for 6 cuts of its faces together."]}}